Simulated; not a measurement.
{"formula": "Ba5(PO4)3Br", "space_group": "P6_3/m", "property": "relaxed structure and formation energy", "method": {"name": "r²SCAN", "program": "dft", "known_error": "On oxides and halides in our tests, it missed measured formation enthalpies by 0.07 eV per atom and volumes by 1% on average. Its competing phases and elements may have used any of our builds. Put on one zero, their energies agreed within 0.13 meV per atom in nine of ten, but about one magnetic run in fifty ended in another state."}, "notes": ["A learned potential took the relaxation's first steps, and DFT finished it. No distortion of lower symmetry was looked for, except any that an order of spins or orbitals brings, so the crystal may be unstable against one.", "The hull is built from a list of measured and predicted phases of these elements, in the same method. Most of those were relaxed by a learned potential and then loosely by DFT, which in a few left the potential's cell as it was.", "A label such as Ba1 counts that element's sites, in the structure's order.", "Our list of phases has no other structure of this formula, so none was compared.", "The gap in r²SCAN is typically 20 to 30% too narrow, by our tests."], "values": {"formation_energy_eV_per_atom": -3.115, "energy_above_hull_meV_per_atom": 0, "cohesive_energy_eV_per_atom": 5.77, "band_gap_eV": 5.81, "gap_is_direct": false, "least_direct_gap_eV": 5.86, "density_g_per_cm3": 4.87, "volume_Å3_per_atom": 17.08, "magnetic_order": "none", "dimensions_of_bonding": 3, "is_polar": false, "nearest_neighbours_Å": {"P–O": 1.54, "Ba–O": 2.58, "Ba–Br": 3.32}, "neighbours": {"Ba1": "9 O (3 at 2.72, 3 at 2.79 and 3 at 2.99 Å)", "Ba2": "6 O at 2.58 to 3.02 Å and 2 Br at 3.32 Å [1 more O at 3.55 Å]", "P": "4 O (2 at 1.54 and 2 at 1.55 Å)", "O1, O2 and O3": "1 P at 1.54 to 1.55 Å and 3 Ba at 2.58 to 3.02 Å", "Br": "6 Ba at 3.32 Å"}, "shortest_distances_of_other_pairs_Å": {"Ba–P": 3.47, "Ba–Ba": 3.81}, "lowest_mixture_of_other_formulas": [{"formula": "Ba3(PO4)2", "space_group": "R-3m", "share_of_atoms": 0.619, "formation_energy_eV_per_atom": -3.151, "structure_is_from": "the Materials Project"}, {"formula": "Ba2(PO4)Br", "space_group": "P2_1/c", "share_of_atoms": 0.381, "formation_energy_eV_per_atom": -3.049, "structure_is_by_analogy": true}], "energy_above_that_mixture_meV_per_atom": -3}, "measured": ["Measured at 293 K: a = 10.342 Å and c = 7.673 Å (Alberius-Henning et al., Zeitschrift für Kristallographie - New Crystal Structures 215, 345, 2000; COD 8101315). The relaxed volume is 0.9% larger. In the measured cell, the relaxed fractional coordinates put every atom within 0.04 Å of its measured place.", "Measured: volume 16.92 Å³/atom (293 K, diffraction)."], "structure": {"cell": {"a": 10.384, "c": 7.681}, "sites": [["Ba", "4f", "1/3", "2/3", 0.0017], ["Ba", "6h", 0.0147, 0.2678, 0.25], ["P", "6h", 0.4096, 0.3703, 0.25], ["O", "6h", 0.131, 0.653, 0.25], ["O", "6h", 0.5397, 0.1221, 0.25], ["O", "12i", 0.0892, 0.3598, 0.5862], ["Br", "2b", 0, 0, 0]], "relaxed_in": "r²SCAN", "before_relaxation": {"source": "a measured one from the Crystallography Open Database", "space_group": "P6_3/m", "cell": {"a": 10.342, "c": 7.673}, "sites": [["Ba", "4f", "1/3", "2/3", 0.0012], ["Ba", "6h", 0.0159, 0.2676, 0.25], ["P", "6h", 0.4085, 0.3712, 0.25], ["O", "6h", 0.1329, 0.6527, 0.25], ["O", "6h", 0.5399, 0.1213, 0.25], ["O", "12i", 0.0859, 0.3583, 0.5875], ["Br", "2b", 0, 0, 0]]}}, "notes_on_the_results": {"notes": ["Through its 9 O, Ba1 shares faces with 2 Ba, edges with 6 Ba and 3 P, and corners with 3 P. Through its 6 O and 2 Br, Ba2 shares edges with 10 Ba and 1 P, and corners with 2 Ba and 4 P. Through its 4 O, P shares edges with 3 Ba, and corners with 6 Ba.", "The formation energy is relative to bcc Ba, black P (measured enthalpies usually start from red P or else from white P, which lies higher), O₂ molecules and solid Br₂.", "The relaxed crystal is itself among the listed phases, one from the Materials Project, and the Materials Project or the COD lists a sample in its space group.", "No moments survive from a start with parallel spins.", "The band gap is indirect, from M to Γ. The least direct gap lies at Γ."]}, "run_times": {"relaxation_and_ground_state": ["The learned potential PET-MAD, first guess at the structure, which DFT may not use (42 atoms): 16 s on 4 vCPUs (Intel Xeon).", "r²SCAN single point, 2 runs (42 atoms): 14 s (80 k-points) and 17 s (3×3×3 k-mesh, spin-polarised) on 16 vCPUs (AMD EPYC).", "r²SCAN relaxation (42 atoms, 3×3×3 k-mesh, 5 steps): 14 s on 16 vCPUs (AMD EPYC).", "r²SCAN single point with band energies, 2 runs (42 atoms, 3×3×3 k-mesh): 14 s (bands at 10 k-points) and 23 s (bands at 28 k-points) on 16 vCPUs (AMD EPYC).", "Together these used 23 vCPU-minutes."]}}